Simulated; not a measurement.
{"formula": "CsNaSr2Cl6", "space_group": "R3", "property": "band gap", "method": {"name": "HSE06, without phonons or spin–orbit coupling, but for the values that name the coupling", "program": "dft"}, "notes": ["HSE06's band edges were sought on its k-mesh, at points where the ground state's bands lie at or near their edges, and where its own levels pointed to a narrower gap. So a place that symmetry doesn't fix is usually taken from those bands, and is only rough.", "Coordinates of k are in the reciprocal axes of the conventional cell."], "values": {"band_gap_eV": 6.44, "gap_type": "indirect, but nearly direct", "valence_top_at": "near k = (0, 0, 0.5)", "conduction_bottom_at": "Γ", "least_direct_gap_eV": 6.47, "least_direct_gap_at": "Γ", "band_gap_with_spin_orbit_eV": 6.41}, "structure": {"cell": {"a": 7.534, "c": 19.682}, "sites": [["Cs", "3a", 0, 0, 0], ["Na", "3a", 0, 0, 0.4593], ["Sr", "3a", 0, 0, 0.2577], ["Sr", "3a", 0, 0, 0.7717], ["Cl", "9b", 0.0083, 0.3536, 0.52], ["Cl", "9b", 0.0202, 0.5719, 0.0247]], "relaxed_in": "r²SCAN+rVV10", "starting_structure": "a calculated one from the Alexandria database"}, "ground_state": {"method": "r²SCAN+rVV10", "program": "dft", "energy_above_hull_meV_per_atom": 79, "band_gap_eV": 5.69, "magnetic_order": "none"}, "notes_on_the_results": {"notes": ["At their nearest, the two edges' k-points lie 0.16 Å⁻¹ apart.", "The gap with spin–orbit coupling is HSE06's, less the 0.03 eV that the coupling takes from the gap in r²SCAN on this structure."], "on_the_method": {"known_error": "In our tests on 19 halides to which it gave over 6 eV, HSE06 was 2 eV narrower than the measured gap on average."}}, "run_times": {"this_property": ["HSE06 single point with band energies (10 atoms, 16 k-points, bands at 3 k-points): 12 s on 16 vCPUs (AMD EPYC).", "r²SCAN single point, 2 runs (10 atoms): 13 s (3×3×3 k-mesh) and 16 s (5×5×5 k-mesh) on 4 vCPUs (Intel Xeon).", "r²SCAN single point with band energies, 2 runs (10 atoms, 3×3×3 k-mesh): 23 s (bands at 32 k-points) and 31 s (bands at 51 k-points) on 4 vCPUs (Intel Xeon).", "r²SCAN+SOC single point with band energies (10 atoms, 3×3×3 k-mesh, with a search for the band edges over many further k-points): 29 s on 16 vCPUs (Intel Xeon).", "Together these used 16 vCPU-minutes.", "Of these, the runs added for a study of the band edges with spin–orbit coupling (methods run: r²SCAN, r²SCAN+SOC) used 13 vCPU-minutes.", "A calculation may also rest on runs that weren't added for it."]}}